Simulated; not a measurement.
{"formula": "Bi2SeS2", "space_group": "Immm", "property": "phonon spectrum", "method": {"name": "harmonic phonons by finite displacements in r²SCAN+rVV10", "program": "Our DFT code for the forces and phonopy 4.13 for the dynamical matrices, with our own scripts for the force constants, their interpolation and the sums", "known_error": "In our tests of r²SCAN, 11 of 136 crystals with a measured structure had an imaginary mode, and in 7 crystals whose lowest mode was at 20i to 73i cm⁻¹, VASP's lay within 9 cm⁻¹ of it. Those tests had phonopy's usual interpolation, and not this one, which hasn't been tested against measurement. It's least sure for the softest sound waves, which it can make too stiff or too soft, above all in layers, chains or molecules."}, "notes": ["The LO–TO splitting is from Born charges and ε∞ found by perturbation theory in our DFT code with r²SCAN.", "The optical frequencies at Γ are without the shift of the longitudinal modes.", "The zone's boundary is listed only where a wave doubles the cell.", "A negative frequency is an imaginary one.", "Wavevectors q are in the reciprocal axes of the conventional cell.", "The vibrations are calculated without spin–orbit coupling, which can shift them with such heavy atoms.", "The remaining notes are on the crystal's structure and ground state.", "The ground state's two gaps alone don't show whether spin–orbit coupling has inverted the bands.", "Without spin–orbit coupling, the gap in r²SCAN+rVV10 of a compound of Pb, Bi or Po can be far wider than the real one, as it is in PbTe and Bi₂Te₃.", "With spin–orbit coupling a gap in r²SCAN+rVV10 is usually too narrow, unless the bands are inverted, so it needn't be nearer the real one than the gap without."], "caution": "Some of these results are doubtful; see the notes after them.", "structure": {"cell": {"a": 4.083, "b": 5.559, "c": 12.976}, "sites": [["Bi", "4i", 0, 0, 0.1607], ["Se", "2b", 0, 0.5, 0.5], ["S", "4j", 0.5, 0, 0.3082]], "relaxed_in": "r²SCAN+rVV10", "starting_structure": "a calculated one from the Alexandria database"}, "values": {"has_imaginary_modes": null, "highest_frequency_cm-1": 284, "optical_frequencies_at_gamma_cm-1": [-8, 25, 49, 54, 68, 102, 125, 172, 177, 201, 214, 215], "highest_longitudinal_frequency_at_gamma_cm-1": 263, "frequencies_at_zone_boundary_cm-1": {"q = (0, 0, 1)": [-3, 10, 22, 42, 46, 50, 76, 77, 82, 157, 179, 184, 200, 201, 240], "q = (1/2, 1/2, 0)": [5, 41, 51, 59, 81, 91, 96, 116, 135, 183, 186, 188, 190, 276, 277], "q = (0, 1/2, 1/2)": [11, 31, 33, 55, 63, 75, 82, 111, 151, 174, 180, 204, 218, 276, 283], "q = (1/2, 0, 1/2)": [11, 29, 34, 41, 55, 68, 89, 103, 132, 157, 163, 184, 189, 194, 200]}, "dispersion_cm-1": {"(ζ, 0, 0)": {"ζ = 0": [-8, 0, 0, 0, 49, 54, 68, 102, 125, 163, 177, 201, 214, 215, 222], "ζ = 1/4*": [7, 29, 37, 42, 65, 67, 86, 106, 110, 136, 184, 189, 190, 208, 214], "ζ = 1/2*": [11, 30, 41, 42, 53, 73, 95, 108, 132, 158, 162, 166, 185, 195, 211], "ζ = 3/4*": [7, 26, 35, 44, 47, 81, 91, 95, 111, 119, 180, 193, 194, 202, 208], "ζ = 1": [-3, 10, 22, 42, 46, 50, 76, 77, 82, 157, 179, 184, 200, 201, 240]}, "(0, ζ, 0)": {"ζ = 0": [0, 0, 0, 9, 25, 49, 54, 102, 125, 172, 177, 201, 214, 215, 263], "ζ = 1/4*": [17, 18, 21, 55, 67, 69, 72, 104, 132, 163, 181, 211, 212, 245, 276], "ζ = 1/2*": [22, 28, 30, 54, 79, 90, 101, 105, 139, 148, 196, 210, 212, 277, 283], "ζ = 3/4*": [17, 31, 32, 48, 62, 76, 91, 99, 144, 148, 185, 201, 213, 230, 251], "ζ = 1": [-3, 10, 22, 42, 46, 50, 76, 77, 82, 157, 179, 184, 200, 201, 240]}, "(0, 0, ζ)": {"ζ = 0": [-8, 0, 0, 0, 25, 49, 54, 68, 102, 172, 177, 184, 201, 214, 236], "ζ = 1/4*": [-8, -5, 6, 17, 35, 47, 57, 71, 99, 153, 184, 190, 200, 213, 236], "ζ = 1/2": [-4, 6, 18, 31, 45, 45, 62, 73, 94, 164, 179, 184, 200, 208, 238], "ζ = 3/4*": [-5, 10, 22, 42, 45, 45, 76, 86, 91, 130, 184, 191, 200, 204, 239], "ζ = 1": [-3, 10, 22, 42, 46, 50, 76, 77, 82, 157, 179, 184, 200, 201, 240]}}, "density_of_states": {"bin_width_cm-1": 20, "percent_of_modes": [7, 8, 15, 6, 12, 7, 5, 2, 5, 15, 8, 2, 2, 4, 0], "percent_imaginary": 0.1}, "mean_frequency_cm-1": null, "zero_point_energy_meV_per_atom": null, "vibrational_entropy_J_per_K_mol_atoms": null, "isochoric_heat_capacity_J_per_K_mol_atoms": null}, "ground_state": {"method": "r²SCAN+rVV10", "program": "our DFT code", "energy_above_hull_meV_per_atom": 81, "magnetic_order": "none"}, "notes_on_the_results": {"notes": ["The force constants are from frozen waves at 10 distinct wavevectors, on a superlattice that is at least 11 Å across. One more wave was calculated, where the interpolation was imaginary.", "For the interpolation, each force constant, apart from the dipoles' part, which is summed by Ewald's method, is shared among its pair's periodic images, with weights that fall as the seventh power of their distance, and the shares are then adjusted to meet Born and Huang's conditions of rotational invariance and zero stress. That leaves the modes at the superlattice's own wavevectors as they were calculated.", "Calculated apart, the lowest mode is 4i cm⁻¹ at q = (0, 0, 1/2), where the interpolation gives 7i.", "It isn't settled whether any mode is imaginary. The lowest calculated mode is 8i cm⁻¹ at Γ. That mode's stiffness is within the calculation's noise of zero. It has 83% of its kinetic energy on Se, and moves the atoms mostly along b. Se moves furthest.", "The sums over the modes don't count as values, since they need every mode to be real, which is in doubt. With every imaginary mode taken as a real one of the same size, the sums over the zone give a mean frequency of 122 cm⁻¹, a zero-point energy of 22.7 meV per atom, and at 298 K an entropy of 45.4 and a heat capacity of 24.0 J/(K·mol of atoms).", "The dispersion's lines are in the reciprocal axes of the conventional cell, and run from Γ up to the wave that doubles the primitive cell. A point with * is interpolated, which is least sure for the lowest branches, and can make a real mode imaginary, or an imaginary one real. At ζ = 0 the longitudinal modes have their shift for that direction. Here the interpolation may well make the lowest modes too soft.", "The remaining notes are on the crystal's structure and ground state.", "Another structure of this formula, one built by analogy with a form of Bi₂Te₂Se, in space group R-3m, lies 39 meV per atom below the crystal."]}, "run_times": {"this_property": ["Our DFT code, r²SCAN+rVV10 single point, 8 runs (5 atoms): from 9 s (160 k-points) to 25 s (192 k-points) on 4 vCPUs (AMD EPYC), summing to 2.6 min.", "Our DFT code, r²SCAN+rVV10 single point, 45 runs: from 10 s (10 atoms, 96 k-points) to 43 s (30 atoms, 32 k-points) on 16 vCPUs (AMD EPYC), summing to 16 min.", "Our DFT code, r²SCAN DFPT permittivity and Born charges with their ground state (5 atoms, 160 k-points, 1,960-point k-mesh for the density and further k-points of its own for the field's response): 86 s on 16 vCPUs (AMD EPYC).", "phonopy, phonon spectrum and thermal properties from given force constants (5 atoms): 2 s on 4 vCPUs (Intel Xeon).", "phonopy, phonon spectrum and thermal properties from given force constants (5 atoms): 6 s on 1 vCPU (Intel Xeon).", "phonopy, phonon density of states from given force constants (5 atoms): 2 s on 1 vCPU (Intel Xeon).", "phonopy, phonon dispersion from given force constants (5 atoms): 1 s on 1 vCPU (Intel Xeon).", "Together these used 4.9 vCPU-hours."]}}